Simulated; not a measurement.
{"formula": "AgInSe2", "space_group": "I-42d", "property": "point defect", "of": {"defect": "interstitial H"}, "method": {"name": "HSE06 supercell at one k-point, with the atoms held where r²SCAN+rVV10 left them after a search in PBEsol, and corrected for its size", "program": "VASP 6.6.1, with our DFT code for the band gap and the permittivities, and pydefect 0.10.1 for the correction", "known_error": "Hydrogen's levels were 0.09 eV from measured ones on average in eight semiconductors."}, "notes": ["Only its likeliest places were calculated, so a lower one may have been missed. Only the nearest neighbours are listed, so longer bonds may be left out.", "A shallow level's depth isn't the hybrid's own, since the model takes its mass and permittivity from the study in r²SCAN.", "The remaining notes are on the crystal's structure and ground state.", "r²SCAN+rVV10 puts Cu's and Ag's filled d levels too high, so such a compound's gap is typically 0.6 to 1.1 eV too narrow, and can close."], "caution": "Some of these results are doubtful; see the notes after them.", "structure": {"cell": {"a": 6.117, "c": 11.803}, "sites": [["Ag", "4a", 0, 0, 0], ["In", "4b", 0, 0, 0.5], ["Se", "8d", 0.2555, 0.25, 0.125]], "relaxed_in": "r²SCAN+rVV10", "starting_structure": "a measured one from the Crystallography Open Database"}, "values": {"host_band_gap_eV": 0.93, "stable_charges": [1, 0], "transition_levels": [{"charges": "+1/0", "above_valence_band_eV": 0.92, "below_conduction_band_eV": 0.01, "kind": "shallow donor"}]}, "ground_state": {"method": "r²SCAN+rVV10", "program": "our DFT code", "energy_above_hull_meV_per_atom": 0, "magnetic_order": "none"}, "notes_on_the_results": {"notes": ["Charges from +1 to −1 were calculated, in a supercell of 48 atoms whose images lie 11.3 Å apart. There, at one mean-value k-point, away from Γ, VASP relaxed ten defect structures with PBEsol, and then, with r²SCAN+rVV10, the best at each charge that the defect held. A relaxation stops, often at its first step in the second functional, once it is predicted to gain under 4 meV more in the first or 8 meV in the second, and that gain is counted. One that runs out of steps may have up to 50 meV left. The size correction (after Kumagai and Oba) uses a static permittivity of 10.5 to 11.1 by axis, from our DFT code's perturbation theory with r²SCAN. That functional gives this crystal a direct gap of only 0.41 eV, so the permittivity is a rough one, from a coarse k-mesh that avoids the points of high symmetry.", "VASP then ran HSE06 on three of the defect's structures and on the perfect cell, with the atoms held. Those are the states that were stable in r²SCAN or might become so, and the hybrid hasn't tested any other charge. The valence-band top is the perfect cell's highest level, moved by r²SCAN's step from its k-point to the true top, and the gap of 0.9 eV is HSE06's by our DFT code.", "As the Fermi level rises through the gap, the defect's charge goes from +1 to 0. (+1/0) is shallow: no deeper state of its electron was found, and a hydrogen-like model with a calculated band mass of 0.09 free-electron masses binds it by roughly 0.011 eV. No negative state was found to be stable in the gap (though the crossing (+1/−1) lies only 0.34 eV inside the conduction band).", "Counting from the valence-band top, the study from r²SCAN+rVV10's energies, in the same gap, has (+1/0) shallow, about 0.011 eV from the conduction-band bottom by a hydrogen-like model.", "At a charge of +1, it has 1 Se at 1.52 Å.", "In HSE06 some of the charge is in a band at a charge of 0, so that state is left out.", "These further numbers aren't settled. A state at a charge of 0 isn't counted, since some of the charge is in a band. If it is counted, then by HSE06's own states, at +1, 0 and −1, (+1/0) lies 0.85 eV inside the conduction band. The energy of so spread an electron depends on the cell. At its one k-point, the perfect crystal's lowest empty level lies 1.06 eV above the conduction-band bottom, and the electron gains up to 0.10 eV by exchange with itself."]}, "run_times": {"this_property": ["Our DFT code, r²SCAN single point, 2 runs (8 atoms): 8 s (75 k-points) and 14 s (200 k-points) on 4 vCPUs.", "Our DFT code, r²SCAN single point with band energies, 3 runs (8 atoms, 5×5×5 k-mesh): from 10 s (bands at 3 k-points) to 20 s (bands at 70 k-points) on 4 vCPUs (AMD EPYC), summing to 40 s.", "Our DFT code, HSE06 single point, 2 runs (8 atoms, 75 k-points): 35 to 37 s each on 16 vCPUs (AMD EPYC).", "Our DFT code, r²SCAN DFPT permittivity and Born charges with their ground state (8 atoms, 75 k-points): 2.3 min on 16 vCPUs (AMD EPYC).", "Our DFT code, r²SCAN DFPT Γ-point phonons with their ground state (8 atoms, 75 k-points): 11 min on 16 vCPUs (AMD EPYC).", "pydefect, finite-size charge corrections, 12 runs: 2 to 3 s each on 4 vCPUs (AMD EPYC), summing to 28 s.", "Its runs, timed or not, include those on the perfect crystal, and the semilocal search for the defect's structures."]}}